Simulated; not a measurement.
{"series": "Capture at the (0/-1) level of interstitial Au, in several hosts", "what_changes": "the host", "about": "These values are gathered from the members' own records, and the series may have further members that aren't given here. A pair of members is compared in the methods that have both. The methods disagree on it if two put it in opposite orders, each by more than any stated margin, and it's otherwise too close to tell if one is within that margin. Signs are counted likewise. A percentage is null where the mean size is within the margin. Agreement between methods doesn't show that they're right.", "quantities": [{"quantity": "the level above the valence band, in eV", "methods_and_checks": ["DFT, in supercells of 120 to 224 sites, with the screened hybrid HSE06, r²SCAN with 1/ε∞ of exact exchange (DD-r²SCAN), the middle-range hybrid HISS and plain r²SCAN. Each has its own band edges and its own curves, along the line between the two charges' minima. A small v is a vacancy. HSE06's levels passed their lab check, missing 55 measured ones, mostly in Si, Ge and GaN, by 0.13 eV on average (10% of the gap), while HISS's and r²SCAN's failed it. HSE06's differences within a host missed by 0.14 eV, nearly their own mean size, its only three in oxides were about 0.4 eV too shallow, and no gate oxide or silicon nitride was checked."], "members": [{"member": "Au_i in zinc-blende GaAs", "note": "0 is never the stable charge. Its own record has further notes.", "HSE06": 1.05, "DD-r²SCAN": 1.1, "HISS": 1.29, "r²SCAN": 0.87}, {"member": "Au_i in 4H-SiC", "note": "0 is never the stable charge. Its own record has further notes. In Au_i(-1) the added Au has taken a site of Si, and the atom between the sites is the Si that it ousted."}, {"member": "Au_i in monoclinic HfO₂", "note": "0 is never the stable charge. Its own record has further notes.", "HSE06": 3.58, "DD-r²SCAN": 4.02, "HISS": 4.24, "r²SCAN": 2.72}, {"member": "Au_i in β-Si₃N₄", "HSE06": 3.46, "DD-r²SCAN": 4.11, "HISS": 4.17, "r²SCAN": 2.71}, {"member": "Au_i in α-Al₂O₃", "note": "0 is never the stable charge. Its own record has further notes.", "HSE06": 5.43, "DD-r²SCAN": 6.56, "HISS": 6.16, "r²SCAN": 4.6}]}, {"quantity": "the mean of the two charges' relaxation energies, in eV", "methods_and_checks": ["DFT, in supercells of 120 to 224 sites, with the screened hybrid HSE06, r²SCAN with 1/ε∞ of exact exchange (DD-r²SCAN), the middle-range hybrid HISS and plain r²SCAN. Each has its own band edges and its own curves, along the line between the two charges' minima. A small v is a vacancy. These missed their lab check: 20 in HSE06, mostly in GaN, were too large by 0.17 eV on average (53% of their mean), as an offset and not a factor, though changes within a host were good to 28%."], "members": [{"member": "Au_i in zinc-blende GaAs", "note": "0 is never the stable charge. Its own record has further notes."}, {"member": "Au_i in 4H-SiC", "note": "0 is never the stable charge. Its own record has further notes. In Au_i(-1) the added Au has taken a site of Si, and the atom between the sites is the Si that it ousted."}, {"member": "Au_i in monoclinic HfO₂", "note": "0 is never the stable charge. Its own record has further notes.", "HSE06": 1.4, "DD-r²SCAN": 1.45, "r²SCAN": 1.32}, {"member": "Au_i in β-Si₃N₄", "HSE06": 0.85, "DD-r²SCAN": 0.88, "HISS": 0.9, "r²SCAN": 0.83}, {"member": "Au_i in α-Al₂O₃", "note": "0 is never the stable charge. Its own record has further notes.", "HSE06": 1.58, "DD-r²SCAN": 1.73, "r²SCAN": 1.49}]}, {"quantity": "the classical barrier to capturing an electron, in eV, where the level is in the gap and the curves give one under 2.5", "methods_and_checks": ["DFT, in supercells of 120 to 224 sites, with the screened hybrid HSE06, r²SCAN with 1/ε∞ of exact exchange (DD-r²SCAN), the middle-range hybrid HISS and plain r²SCAN. Each has its own band edges and its own curves, along the line between the two charges' minima. A small v is a vacancy. These missed their lab check: half of 16 in HSE06 were 0.12 to 2.3 eV where the measured activation energy is under 0.09, so a high one doesn't show that the real capture is slow."], "members": [{"member": "Au_i in zinc-blende GaAs", "note": "0 is never the stable charge. Its own record has further notes.", "HSE06": 0.0, "DD-r²SCAN": 0.01, "HISS": 0.0, "r²SCAN": 0.05}, {"member": "Au_i in 4H-SiC", "note": "0 is never the stable charge. Its own record has further notes. In Au_i(-1) the added Au has taken a site of Si, and the atom between the sites is the Si that it ousted."}, {"member": "Au_i in monoclinic HfO₂", "note": "0 is never the stable charge. Its own record has further notes."}, {"member": "Au_i in β-Si₃N₄"}, {"member": "Au_i in α-Al₂O₃", "note": "0 is never the stable charge. Its own record has further notes."}]}, {"quantity": "the classical barrier to capturing a hole, in eV, where the level is in the gap and the curves give one under 2.5", "methods_and_checks": ["DFT, in supercells of 120 to 224 sites, with the screened hybrid HSE06, r²SCAN with 1/ε∞ of exact exchange (DD-r²SCAN), the middle-range hybrid HISS and plain r²SCAN. Each has its own band edges and its own curves, along the line between the two charges' minima. A small v is a vacancy. These missed their lab check: half of 16 in HSE06 were 0.12 to 2.3 eV where the measured activation energy is under 0.09, so a high one doesn't show that the real capture is slow."], "members": [{"member": "Au_i in zinc-blende GaAs", "note": "0 is never the stable charge. Its own record has further notes. HSE06's is not found, as the level stops moving."}, {"member": "Au_i in 4H-SiC", "note": "0 is never the stable charge. Its own record has further notes. In Au_i(-1) the added Au has taken a site of Si, and the atom between the sites is the Si that it ousted. HSE06's, DD-r²SCAN's and r²SCAN's rest on an extended curve."}, {"member": "Au_i in monoclinic HfO₂", "note": "0 is never the stable charge. Its own record has further notes."}, {"member": "Au_i in β-Si₃N₄"}, {"member": "Au_i in α-Al₂O₃", "note": "0 is never the stable charge. Its own record has further notes. HSE06's is over 2.5."}]}]}